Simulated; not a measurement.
{"material": "amorphous SiO₂/largely crystalline HfO₂ with an oxide layer of 75% Ba and 25% Sc", "family": "dipole layers between amorphous silica and largely crystalline hafnia", "design": {"dopant": "Ba", "codopant": "Sc", "share": 25}, "added_cations_1e14_per_cm2": {"Ba": 5.44, "Sc": 1.81}, "method": "Learned potentials made this structure. NEP89 quenched the two films, and PET-MAD relaxed them, and then, with every mass set to 25 u, melted the middle of the stack at 5000 K, held it at 3200 K for 4.5 ps, cooled it to 1400 K in 9 ps and then to 100 K, and relaxed it. r²SCAN at 500 eV (PAW, Γ point, dipole correction) then relaxed it for up to 12 steps, towards 0.12 eV/Å. Atoms tagged 0 stayed where the potentials put them, and those tagged 2 moved as one body. The undoped stacks' and crystalline oxides' values were calculated beforehand in the DFT code, with the same PAW files. A threshold shift is the vacuum step of a blank, which is the same stack with a layer of HfO₂, less this stack's.", "check_against_measurements": "This method missed its check: for six elements, differences between mean shifts were 0.32 V off, where 0.25 was allowed and predicting no change gives 0.44. That supports a large change's direction, and not its size. The other quantities are unchecked. No measured shift was compared for Ba. Measured with Sc alone, in other stacks: −0.05 V for a whole film of its oxide, with fixed charge taken out (Adachi et al., ECS Transactions 11(4), 157, 2007).", "limits": "There is no silicon channel, gate metal or fixed charge, and the layer was put at the interface by hand. The potentials have no explicit long-range electrostatics. PET-MAD's energies favour large dipoles more than r²SCAN's do, so it probably exaggerates differences between layers. The slab's free faces can set its gap. The melt's height is fixed by an assumed volume for each oxide, which the added thickness mostly repeats.", "note": "This is one small glass. Its step scatters from glass to glass by 0.6 to 1.2 V, depending on the layer, so only the mean of many is a prediction. A state's shares are as the DFT code divides it among the atoms, and another division would give other shares.", "zero_of_the_shifts": "The blank only adds HfO₂ to HfO₂, which should shift nothing, yet its vacuum step lies 0.26 ± 0.05 V from that of the stack with no layer, for an unknown cause. So the zero of these shifts is unsure by about that much, and those from the blank were mostly more negative than the measured ones.", "threshold_shift_of_all_cells_V": {"mean": -1.13, "standard_error": 0.088, "cells": 126, "mean_from_the_stack_with_no_layer": -0.873}, "r2SCAN": {"vacuum_step_hafnia_less_silica_eV": 0.323, "slab_gap_eV": 3.673, "highest_filled_state_shares": {"O": 0.95, "Si": 0.0, "Hf": 0.05, "Ba": 0.0, "Sc": 0.0}, "lowest_empty_state_shares": {"O": 0.68, "Si": 0.24, "Hf": 0.0, "Ba": 0.06, "Sc": 0.01}, "threshold_shift_V": -1.968, "largest_force_left_eV_per_angstrom": 0.088, "dopants": {"Ba": {"effective_coordination_number": 5.56, "oxygen_bond_angstrom": 2.734, "share_of_its_oxygens_on_Si": 0.48, "share_of_its_oxygens_on_Hf": 0.48}, "Sc": {"effective_coordination_number": 4.32, "oxygen_bond_angstrom": 1.998, "share_of_its_oxygens_on_Si": 0.5, "share_of_its_oxygens_on_Hf": 0.38}}, "Si_O_Si_bridges": 43, "oxygens_on_one_Si": 9, "O_O_bonds": 0}, "structure_from_the_learned_potentials": {"cell_angstrom": [10.5, 10.5, 29.0], "elements": "O Si Si O O Si Si O O Si O O Si O O O O O Si O O O O O O O O O Si O O Si O O O Si Si O O O Si O O O Si O O Si O O Si Si Si O Si O O O O Si O O Si Si Si O Si Si O O O O O O Hf O Hf Hf O O O O Hf Hf O Hf O O O O O O Hf Hf O O Hf Hf O O Hf O O Hf Hf O O O O Hf Hf O O Hf O O Hf O O O O O Hf O O Hf O Hf O Hf O O O O Hf O O O Hf O O O O Hf O Ba O O Ba O Sc Ba O Ba O Ba O O Ba Sc O", "tags": "01110100000101101000111101010101000000001111011110100011100101011101100111221122212122111222121122112212222111121121112212121211122222121122112111111111111111111", "positions_angstrom": [[0.079, 10.281, 7.538], [8.638, 3.91, 11.211], [7.461, 4.312, 13.849], [1.043, 3.824, 9.737], [1.404, 2.57, 7.335], [6.813, 2.961, 9.044], [5.028, 10.358, 6.903], [2.867, 2.865, 5.224], [10.083, 4.404, 7.558], [9.795, 4.608, 5.947], [2.537, 8.238, 8.307], [8.168, 3.581, 9.668], [1.362, 2.436, 5.713], [8.976, 6.905, 9.548], [6.6, 1.425, 9.69], [9.0, 10.304, 5.379], [8.385, 9.409, 9.201], [5.268, 10.115, 8.482], [1.043, 3.939, 8.134], [8.203, 4.44, 5.595], [8.921, 4.96, 14.129], [7.619, 8.247, 11.566], [1.276, 2.094, 11.551], [10.371, 8.611, 10.455], [4.459, 1.349, 6.599], [10.261, 0.03, 12.191], [0.972, 0.906, 5.323], [4.026, 1.684, 9.796], [0.024, 10.211, 5.901], [1.374, 4.568, 12.528], [4.045, 9.175, 6.37], [4.561, 2.876, 10.834], [6.815, 3.069, 7.379], [0.403, 8.743, 5.38], [2.076, 5.134, 7.74], [9.358, 0.05, 8.591], [3.682, 5.298, 7.961], [0.218, 3.483, 5.186], [10.279, 6.094, 5.497], [7.656, 1.917, 5.26], [2.845, 7.232, 9.614], [2.177, 9.656, 11.759], [7.331, 4.176, 12.152], [3.303, 3.842, 11.083], [0.621, 7.326, 6.12], [3.781, 5.893, 9.468], [5.179, 2.301, 12.172], [5.188, 0.567, 9.768], [4.918, 10.143, 11.081], [2.228, 7.192, 5.909], [0.631, 9.148, 11.944], [4.264, 2.882, 6.07], [7.805, 0.562, 6.124], [8.265, 0.832, 7.67], [10.353, 1.4, 11.271], [9.624, 5.114, 11.395], [5.584, 3.754, 9.814], [6.435, 10.212, 6.12], [4.238, 3.925, 7.328], [3.772, 9.193, 11.81], [4.31, 6.599, 7.208], [3.68, 7.909, 10.787], [3.308, 7.849, 6.918], [1.698, 3.671, 11.259], [0.034, 7.247, 9.282], [10.037, 0.946, 9.75], [7.058, 3.302, 5.808], [8.572, 8.288, 10.351], [4.39, 8.709, 13.169], [5.545, 3.432, 5.191], [0.199, 7.421, 7.704], [9.175, 2.401, 11.777], [9.56, 7.27, 20.171], [1.985, 1.727, 18.591], [4.172, 3.79, 22.288], [0.29, 3.793, 23.762], [5.882, 9.09, 19.648], [3.104, 7.332, 18.564], [5.587, 5.545, 21.805], [3.058, 5.54, 22.0], [2.732, 0.289, 23.811], [4.398, 3.767, 20.145], [6.836, 2.039, 23.389], [0.478, 5.549, 19.662], [8.309, 5.541, 22.0], [6.836, 9.039, 23.389], [6.898, 3.772, 19.95], [9.366, 0.398, 16.125], [4.294, 5.541, 18.265], [7.981, 7.289, 23.812], [5.541, 3.793, 23.76], [5.585, 2.043, 21.803], [3.069, 3.729, 18.493], [1.587, 9.038, 23.39], [9.868, 2.676, 17.941], [9.558, 3.829, 20.186], [1.586, 5.539, 23.391], [4.173, 7.29, 22.29], [7.511, 2.816, 14.474], [0.382, 8.002, 12.994], [1.586, 2.039, 23.388], [0.291, 0.293, 23.762], [7.19, 2.306, 17.777], [9.424, 3.79, 22.288], [9.423, 7.292, 22.289], [0.29, 7.295, 23.765], [0.336, 2.044, 21.805], [6.955, 0.297, 19.36], [9.891, 8.474, 17.94], [8.334, 7.218, 18.452], [5.726, 5.543, 19.672], [3.059, 9.039, 22.0], [1.584, 3.836, 19.897], [8.303, 3.895, 18.506], [7.982, 0.289, 23.811], [10.042, 0.296, 20.047], [7.739, 0.314, 17.17], [7.21, 8.798, 17.725], [2.731, 7.287, 23.813], [3.058, 2.042, 21.999], [6.919, 7.326, 19.905], [8.308, 9.041, 22.0], [3.349, 0.288, 18.116], [2.732, 3.789, 23.814], [1.599, 7.264, 19.943], [9.422, 0.291, 22.287], [4.511, 8.961, 18.202], [5.844, 2.013, 19.621], [3.265, 0.129, 16.214], [4.172, 0.291, 22.288], [5.54, 0.294, 23.761], [0.337, 5.545, 21.806], [8.308, 2.041, 21.999], [5.54, 7.293, 23.764], [0.337, 8.929, 19.632], [0.337, 9.043, 21.804], [2.862, 3.731, 16.455], [4.474, 0.304, 20.117], [6.837, 5.539, 23.39], [5.587, 9.043, 21.806], [4.419, 7.285, 20.177], [4.504, 2.118, 18.113], [7.982, 3.789, 23.813], [0.332, 2.162, 19.609], [0.753, 5.937, 15.014], [10.162, 2.816, 15.397], [2.947, 7.423, 16.516], [1.826, 5.574, 18.099], [7.037, 0.737, 12.994], [7.09, 5.545, 18.057], [10.481, 5.857, 13.188], [5.067, 2.577, 15.571], [1.359, 6.683, 10.001], [5.122, 8.572, 15.678], [6.467, 0.281, 15.703], [0.857, 9.062, 15.841], [9.586, 5.542, 18.172], [1.95, 9.335, 18.516], [5.648, 6.253, 11.958], [2.232, 5.604, 16.115], [6.151, 5.179, 14.208]]}, "structure_after_r2SCAN": {"cell_angstrom": [10.5, 10.5, 29.0], "elements": "O Si Si O O Si Si O O Si O O Si O O O O O Si O O O O O O O O O Si O O Si O O O Si Si O O O Si O O O Si O O Si O O Si Si Si O Si O O O O Si O O Si Si Si O Si Si O O O O O O Hf O Hf Hf O O O O Hf Hf O Hf O O O O O O Hf Hf O O Hf Hf O O Hf O O Hf Hf O O O O Hf Hf O O Hf O O Hf O O O O O Hf O O Hf O Hf O Hf O O O O Hf O O O Hf O O O O Hf O Ba O O Ba O Sc Ba O Ba O Ba O O Ba Sc O", "tags": "01110100000101101000111101010101000000001111011110100011100101011101100111221122212122111222121122112212222111121121112212121211122222121122112111111111111111111", "positions_angstrom": [[0.079, 10.281, 7.538], [8.597, 3.949, 11.163], [7.307, 4.444, 13.757], [1.035, 3.803, 9.725], [1.404, 2.57, 7.335], [6.791, 2.959, 9.043], [5.028, 10.358, 6.903], [2.867, 2.865, 5.224], [10.083, 4.404, 7.558], [9.795, 4.608, 5.947], [2.537, 8.238, 8.307], [8.157, 3.577, 9.624], [1.362, 2.436, 5.713], [8.935, 6.951, 9.496], [6.596, 1.428, 9.67], [9.0, 10.304, 5.379], [8.359, 9.44, 9.201], [5.268, 10.115, 8.482], [1.043, 3.939, 8.134], [8.203, 4.44, 5.595], [8.7, 5.232, 13.983], [7.658, 8.274, 11.577], [1.3, 2.057, 11.513], [10.369, 8.629, 10.4], [4.459, 1.349, 6.599], [10.223, 0.052, 12.143], [0.972, 0.906, 5.323], [4.027, 1.689, 9.787], [0.024, 10.211, 5.901], [1.242, 4.53, 12.478], [4.045, 9.175, 6.37], [4.552, 2.872, 10.847], [6.815, 3.069, 7.379], [0.403, 8.743, 5.38], [2.076, 5.134, 7.74], [9.358, 0.05, 8.591], [3.682, 5.298, 7.961], [0.218, 3.483, 5.186], [10.279, 6.094, 5.497], [7.656, 1.917, 5.26], [2.807, 7.218, 9.602], [2.147, 9.695, 11.7], [7.268, 4.189, 12.061], [3.288, 3.84, 11.099], [0.621, 7.326, 6.12], [3.764, 5.888, 9.465], [5.169, 2.276, 12.17], [5.189, 0.57, 9.777], [4.896, 10.128, 11.061], [2.228, 7.192, 5.909], [0.612, 9.187, 11.889], [4.264, 2.882, 6.07], [7.805, 0.562, 6.124], [8.265, 0.832, 7.67], [10.347, 1.433, 11.244], [9.551, 5.188, 11.278], [5.558, 3.753, 9.799], [6.435, 10.212, 6.12], [4.238, 3.925, 7.328], [3.733, 9.206, 11.769], [4.31, 6.599, 7.208], [3.629, 7.929, 10.742], [3.308, 7.849, 6.918], [1.685, 3.647, 11.249], [0.008, 7.238, 9.277], [10.024, 0.974, 9.728], [7.058, 3.302, 5.808], [8.568, 8.317, 10.334], [4.315, 8.632, 13.1], [5.545, 3.432, 5.191], [0.199, 7.421, 7.704], [9.214, 2.478, 11.752], [9.3, 7.447, 19.828], [1.724, 1.893, 18.279], [3.904, 3.967, 21.952], [0.022, 3.97, 23.427], [5.644, 9.272, 19.346], [2.836, 7.527, 18.266], [5.32, 5.722, 21.47], [2.79, 5.717, 21.664], [2.464, 0.466, 23.475], [4.139, 3.954, 19.801], [6.568, 2.216, 23.053], [0.221, 5.714, 19.331], [8.041, 5.717, 21.665], [6.569, 9.216, 23.053], [6.637, 3.965, 19.614], [9.05, 0.566, 15.643], [4.048, 5.724, 17.881], [7.713, 7.466, 23.476], [5.273, 3.97, 23.425], [5.317, 2.22, 21.467], [2.815, 3.864, 18.199], [1.319, 9.215, 23.054], [9.579, 2.785, 17.624], [9.294, 4.002, 19.837], [1.319, 5.716, 23.055], [3.906, 7.467, 21.954], [7.42, 3.001, 14.455], [0.341, 8.04, 12.924], [1.319, 2.216, 23.053], [0.023, 0.47, 23.426], [6.925, 2.439, 17.511], [9.156, 3.967, 21.953], [9.155, 7.469, 21.953], [0.022, 7.472, 23.429], [0.068, 2.221, 21.469], [6.724, 0.464, 19.096], [9.628, 8.683, 17.61], [8.087, 7.385, 18.138], [5.458, 5.722, 19.326], [2.791, 9.216, 21.665], [1.32, 4.0, 19.577], [8.027, 4.064, 18.171], [7.714, 0.466, 23.475], [9.779, 0.468, 19.707], [7.544, 0.503, 16.892], [6.978, 8.994, 17.436], [2.464, 7.464, 23.477], [2.79, 2.219, 21.664], [6.662, 7.492, 19.576], [8.04, 9.218, 21.665], [3.113, 0.469, 17.806], [2.465, 3.966, 23.478], [1.327, 7.44, 19.614], [9.154, 0.468, 21.952], [4.259, 9.145, 17.905], [5.603, 2.182, 19.298], [2.998, 0.346, 15.899], [3.904, 0.468, 21.952], [5.272, 0.471, 23.425], [0.07, 5.722, 21.47], [8.041, 2.218, 21.663], [5.272, 7.47, 23.428], [0.075, 9.107, 19.311], [0.069, 9.22, 21.469], [2.603, 3.824, 16.151], [4.223, 0.488, 19.779], [6.569, 5.716, 23.054], [5.319, 9.22, 21.47], [4.155, 7.443, 19.839], [4.253, 2.281, 17.786], [7.715, 3.966, 23.477], [0.068, 2.33, 19.298], [0.61, 5.808, 14.845], [10.21, 3.103, 15.214], [2.713, 7.635, 16.21], [1.597, 5.734, 17.789], [7.249, 0.804, 13.181], [6.83, 5.732, 17.719], [10.36, 5.938, 13.069], [4.706, 2.592, 15.165], [1.327, 6.664, 9.994], [5.037, 8.566, 15.536], [6.211, 0.401, 15.493], [0.682, 9.303, 15.604], [9.338, 5.706, 17.83], [1.697, 9.524, 18.208], [5.669, 6.368, 11.801], [2.181, 5.747, 15.853], [5.948, 5.273, 14.01]]}, "run_times": ["melt and quench of 2 cells with the learned potential PET-MAD, 64 runs (161 atoms): 2,143 to 4,355 s each on 4 vCPUs (AMD EPYC, Intel Xeon).", "r²SCAN relaxation, 127 runs (161 atoms): 105 to 1,159 s each on 16 vCPUs (AMD EPYC, Intel Xeon).", "HSE06 single point, 4 runs (161 atoms): 403 to 1,160 s each on 16 vCPUs (AMD EPYC, Intel Xeon)."]}